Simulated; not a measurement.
{"what": "The least recoil energy that knocks H off a surface, as in sputtering and in the ion step of plasma atomic layer etching", "surface": "Si₀.₅Ge₀.₅(100)-(2×1), with one H on each dimer atom, then modified (added HF: 2 in the cell, or 1.6 per nm²)", "kick": "It's given to the H atom, along the outward normal.", "series": "Other records change the material, its ending, the modifier, its coverage, the kicked atoms or the angle.", "method": "Born–Oppenheimer molecular dynamics in plane-wave PAW DFT, with r²SCAN in VASP, a cutoff of 400 eV and no dipole correction. It has a shifted 2×2 mesh, Gaussian smearing of 0.08 eV, whose free energy it follows, and the PAW files F, Ge, H and Si.", "search": "The kicked atoms are given one common velocity, and the rest start still, at 0 K. Velocity Verlet moves them on VASP's forces, with no thermostat and a time step that keeps each move under about 0.1 Å. As bonds stretch, the electrons are solved again from spin-polarised starts, and a lower state is taken. A trial near the threshold then goes back to about where that state became the lower. The energy that it still gains is added to the outward motion of the kicked atoms and their ligands. A trial ends once the leading atom has turned back, or has come clear, with whatever it carries, by 2.5 Å more than the covalent radii's sum and at least 4 Å, or by 0.8 Å less once it's over the whole slab and pulled by under 0.2 eV/Å. One that does neither in 1.6 ps or 700 steps, or that nears the slab's next image, counts as not leaving. One that is clear counts as leaving if it has energy to spare. That is its kinetic energy along the normal, less the binding that remains and the numerical drift of the total energy, of which a hot molecule, or one with atoms that weren't kicked, is charged only its rise's share. The binding comes from the slab and the fragment calculated apart, each neutral and as it stands. Kicks are tried until one that takes it off and one that doesn't lie within 6%. That assumes that a stronger kick never does less, which can fail where the atom runs into others or can take them with it. Where that seemed likely, a weaker kick was tried too.", "limits": "This is one site and one direction, and counts only the first flight. What leaves is taken to be neutral, and the electrons stay in their lowest state that was found. Their total spin is free to change, which a real flight may be too quick for, and would then cost more. There are no vibrations, which would spread the threshold, and no spin–orbit coupling, which would lower it for a heavy open-shell atom. It isn't the ion energy at which sputtering begins, since an ion passes on only part of its energy, and that has to be turned outwards.", "check_against_measurements": "Three thresholds in r²SCAN were checked against electron-beam damage. A threshold's largest part is the energy to free an atom, which was checked by 24 elements' cohesive energies, without zero-point or spin–orbit terms. In r²SCAN those are a mean of 0.36 eV (6%) off, and the differences between elements 0.51 eV (25%), of which 94% have the right sign. The three thresholds meet the marks that were set beforehand, and those differences miss theirs, of 20%. Neither check has a surface of this sort, so it's unchecked.", "slab": "F₂Ge₂₈H₂₆Si₂₈, over 122 Å². The slab was cut from the bulk crystal, with 7 atomic layers and an H-capped back. The lowest 2 layers and their H are held. Of the surface before its modification: The alloy is one random arrangement, with each layer half Ge and every dimer Si–Ge, whereas Ge gathers at a real face. The modified layer is the lowest, in r²SCAN+rVV10 in our DFT code, of those that learned potentials proposed after 4,106 trial structures. A plasma leaves a layer that is less ordered, and often thicker. Its lattice is r²SCAN+rVV10's, from our DFT code. Its free atoms were relaxed in r²SCAN in VASP, to a largest force of 0.03 eV/Å.", "threshold_in_r²SCAN": {"eV": 3.24, "between_eV": [3.153, 3.326], "found": "where the spare energy vanishes, by interpolation", "the_H_leaves_just_above_it_as": "H", "ratio_to_the_frozen_removal_energy": 1.02}, "the_kicked_atoms": {"about": "In r²SCAN, before the kick. Bonds are judged by distance, up to 1.25 times the covalent radii's sum, but none is counted between a compound's cations, and only one for an H on a non-metal. Bader's charges scatter by about 0.1 e between like atoms, and divide a bond between the host's own atoms unreliably.", "kicked_mass_Da": 1.0, "depth_of_the_H_under_the_highest_atom_Å": 0.0, "bonds_to_the_rest_Å": {"H–Ge": [1.54]}, "Bader_charges_e": {"the_kicked_H": -0.27, "mean_of_the_atoms_that_hold_it": {"Ge": 0.22}}, "the_slab's_gap_on_these_k_points_eV": 1.76}, "frozen_removal_energy": {"about": "The energy to take the kicked atoms far away with every atom frozen, theirs and the slab's, as single points on the r²SCAN structure. The slab and the free atoms are each neutral, and each the lowest that a few starting spins led to. The other methods start from r²SCAN's electronic states, and only rVV10 has long-range dispersion. Nothing relaxes, so it's more than a desorption energy.", "eV": {"r²SCAN": 3.17, "r²SCAN+rVV10": 3.19, "PBEsol": 3.16, "RPBE": 2.96, "HSE06": 3.15}, "the_methods": "agree that it costs energy", "spread_eV": 0.23, "spread_%_of_r²SCAN's": 7.3, "moments_in_r²SCAN_μB": {"free H": 1, "the slab that is left": 1.0}}, "trials_in_r²SCAN": [{"kick_eV": 3.153, "outcome": "H comes clear, but would fall back", "after_fs": 31, "steps_calculated": 32, "highest_rise_Å": 2.23, "kinetic_energy_along_the_normal_eV": 0.0, "binding_that_remains_eV": 0.09, "spare_eV": -0.09, "gained_by_changes_of_spin_state_eV": 0.02, "drift_of_the_total_energy_%_of_the_kick": 0.0}, {"kick_eV": 3.326, "outcome": "H leaves", "after_fs": 20, "steps_calculated": 27, "highest_rise_Å": 2.29, "kinetic_energy_along_the_normal_eV": 0.17, "binding_that_remains_eV": 0.08, "spare_eV": 0.09, "gained_by_changes_of_spin_state_eV": 0.02, "drift_of_the_total_energy_%_of_the_kick": 0.1}, {"kick_eV": 4.741, "outcome": "H leaves", "after_fs": 11, "steps_calculated": 26, "highest_rise_Å": 2.31, "kinetic_energy_along_the_normal_eV": 1.61, "binding_that_remains_eV": 0.08, "spare_eV": 1.53, "gained_by_changes_of_spin_state_eV": 0.03, "drift_of_the_total_energy_%_of_the_kick": 0.1}], "the_slowest_flight_that_left": {"about": "In r²SCAN, after the kick of 3.326 eV. The rise, the kinetic energy and the pull are along the normal, for the centre of mass of the kicked atoms with any ligands that hung on them, less any that have broken away. Their moment is that within the PAW spheres, which hold only part of it.", "columns": ["fs", "rise_Å", "kinetic_energy_eV", "the_cell's_potential_energy_eV", "pull_back_eV_per_Å", "moment_μB"], "rows": [[2.26, 0.53, 2.31, 1.02, 2.66, 0.0], [5.24, 1.05, 1.02, 2.27, 2.17, 0.0], [9.7, 1.56, 0.46, 2.81, 0.7, 0.32], [16.01, 2.05, 0.23, 3.03, 0.29, 0.36]], "hardest_pull_eV_per_Å": 2.66, "at_a_rise_of_Å": 0.53, "as_H_comes_clear": {"angle_from_the_normal_deg": 27, "kinetic_energy_of_its_sideways_motion_eV": 0.04, "kinetic_energy_of_the_slab_eV": 0.02, "largest_move_of_an_atom_of_the_slab_Å": 0.03}}, "least_energy_of_a_particle_that_could_give_the_kick": {"about": "By the kinematics of one elastic head-on collision, from the r²SCAN threshold. They hold only for one direct hit from behind the atom, as by an electron that has crossed a thin foil, and aren't thresholds for a plasma's ions.", "an_ion_eV": {"He": 5.04, "Ne": 17.9, "Ar": 33.7, "Kr": 68.9, "Xe": 107.0}, "an_electron_keV": 1.49}, "tests_of_the_method": {"The frozen removal energy in r²SCAN on a Γ-centred 3×3 mesh": {"eV": 3.17, "difference_eV": 0.0, "difference_%": 0.0}}, "structure": {"about": "In Å, with atoms counted from 0.", "cell": [[11.067, 0.0, 0.0], [0.0, 11.067, 0.0], [0.0, 0.0, 24.6]], "symbols": ["Si", "Si", "Ge", "Si", "Ge", "Si", "Ge", "Ge", "Ge", "Si", "Ge", "Si", "Si", "Si", "Ge", "Ge", "H", "H", "H", "H", "H", "H", "H", "H", "H", "H", "H", "H", "H", "H", "H", "H", "Si", "Ge", "Ge", "Si", "Ge", "Si", "Si", "Ge", "Si", "Ge", "Si", "Ge", "Si", "Ge", "Ge", "Si", "Ge", "Si", "Si", "Ge", "Si", "Ge", "Ge", "Si", "Ge", "Si", "Si", "Ge", "Ge", "Ge", "Si", "Si", "Si", "Ge", "Si", "Ge", "Ge", "Si", "H", "H", "H", "H", "H", "H", "F", "F", "H", "Si", "Ge", "H", "H", "H"], "positions": [[8.3, 5.533, 2.959], [0.0, 8.3, 2.959], [8.3, 0.0, 2.959], [0.0, 2.767, 2.959], [2.767, 5.533, 2.959], [5.533, 8.3, 2.959], [2.767, 0.0, 2.959], [5.533, 2.767, 2.959], [9.683, 4.15, 4.343], [1.383, 6.917, 4.343], [9.683, 9.683, 4.343], [1.383, 1.383, 4.343], [4.15, 4.15, 4.343], [6.917, 6.917, 4.343], [4.15, 9.683, 4.343], [6.917, 1.383, 4.343], [7.483, 4.721, 2.046], [9.133, 6.326, 2.044], [0.831, 9.102, 2.049], [10.237, 7.505, 2.044], [7.467, 10.225, 2.018], [9.121, 0.841, 2.006], [10.257, 1.954, 2.036], [0.807, 3.582, 2.037], [3.584, 6.371, 2.0], [1.93, 4.685, 2.029], [6.342, 9.119, 2.042], [4.724, 7.488, 2.036], [1.928, 10.234, 2.017], [3.598, 0.842, 2.015], [6.372, 3.599, 2.017], [4.704, 1.916, 2.021], [0.051, 5.528, 5.701], [2.748, 8.301, 5.75], [11.082, 0.044, 5.765], [2.727, 2.789, 5.673], [5.541, 5.517, 5.718], [8.278, 8.29, 5.683], [5.533, 11.048, 5.72], [8.311, 2.75, 5.786], [1.367, 4.124, 7.091], [4.166, 6.917, 7.181], [1.425, 9.739, 7.112], [4.085, 1.351, 7.038], [6.906, 4.143, 7.104], [9.696, 6.925, 7.033], [6.915, 9.659, 7.126], [9.71, 1.403, 7.185], [2.735, 5.485, 8.549], [5.576, 8.275, 8.579], [2.757, 11.064, 8.515], [5.486, 2.734, 8.434], [8.276, 5.543, 8.362], [11.102, 8.377, 8.442], [8.349, 11.051, 8.572], [0.009, 2.783, 8.507], [4.193, 4.115, 9.965], [6.997, 6.835, 9.846], [4.147, 9.672, 9.844], [6.898, 1.43, 9.927], [9.638, 4.238, 9.839], [1.325, 6.938, 9.925], [9.738, 9.638, 9.93], [1.357, 1.374, 9.847], [6.066, 5.084, 11.116], [8.805, 7.774, 11.132], [5.591, -0.115, 11.163], [7.789, 3.337, 11.168], [2.913, 8.197, 11.266], [-0.102, 11.18, 11.193], [8.196, 2.989, 12.614], [8.413, 8.09, 12.585], [2.252, 8.93, 12.443], [3.921, 7.183, 11.849], [5.748, 5.478, 12.516], [-1.073, 12.136, 11.799], [4.825, 0.596, 12.382], [6.588, -1.143, 11.901], [0.646, 10.544, 12.307], [10.534, 6.045, 11.125], [2.548, 2.887, 11.275], [3.067, 2.258, 12.57], [1.51, 3.963, 11.671], [10.853, 5.65, 12.526]], "held_atoms": [0, 1, 2, 3, 4, 5, 6, 7, 8, 9, 10, 11, 12, 13, 14, 15, 16, 17, 18, 19, 20, 21, 22, 23, 24, 25, 26, 27, 28, 29, 30, 31], "kicked_atoms": [70], "direction_of_the_kick": [0, 0, 1], "moves_of_over_0.2_Å_by_the_end_of_the_trial_at_3.326_eV": {"H 70": [-0.36, 0.33, 2.29]}}, "run_times": ["r²SCAN relaxation in VASP (84 atoms): 468 s on 32 vCPUs (Intel Xeon).", "single point in VASP (r²SCAN), 7 runs (83 to 84 atoms): 71 to 370 s each on 32 vCPUs (AMD EPYC, Intel Xeon).", "single points of a free atom or molecule in VASP, in several spin states (r²SCAN) (1 atoms): 19 s on 16 vCPUs (Intel Xeon).", "a leg of a r²SCAN trajectory in VASP, 3 runs (84 atoms): 1,442 to 2,256 s each on 32 vCPUs (AMD EPYC, Intel Xeon).", "single points in VASP (r²SCAN, r²SCAN+rVV10, PBEsol, RPBE), 2 runs (83 to 84 atoms): 140 to 315 s each on 32 vCPUs (AMD EPYC).", "single points of a free atom or molecule in VASP, in several spin states (r²SCAN, r²SCAN+rVV10, PBEsol, RPBE) (1 atoms): 44 s on 16 vCPUs (Intel Xeon).", "r²SCAN single point in VASP, with Bader's charges by critic2 (84 atoms): 103 s on 32 vCPUs (AMD EPYC).", "single points in VASP (r²SCAN, HSE06), 2 runs (83 to 84 atoms): 1,203 to 1,460 s each on 32 vCPUs (AMD EPYC, Intel Xeon).", "single points of a free atom or molecule in VASP, in several spin states (r²SCAN, HSE06) (1 atoms): 64 s on 16 vCPUs (AMD EPYC)."]}